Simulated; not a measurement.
{"formula": "BaSb2B2O7", "space_group": "R32", "property": "point defect", "of": {"defect": "Be on B's site"}, "method": {"name": "r²SCAN supercell at one k-point, searched from several starting structures in PBEsol, corrected for its size, and set against HSE06's band edges", "program": "VASP 6.6.1, with our DFT code for the band edges and the permittivity, and pydefect 0.10.1 for the correction", "known_error": "Twenty-four acceptors' levels were 0.26 eV from measured ones on average, and mostly too deep, and localised holes were up to 0.8 eV too deep; formation energies were 0.5 eV off for Schottky and Frenkel pairs, nearly all in halides, and a like calculation of neutral oxygen vacancies was 0.8 eV off."}, "notes": ["Charges from +3 to −1 were calculated, in a supercell of 72 atoms whose images lie 10.2 Å apart. There, at one mean-value k-point, away from Γ, VASP relaxed 17 defect structures with PBEsol, and then, with r²SCAN, the best at each charge that the defect held. A relaxation stops, often at its first step in the second functional, once it is predicted to gain under 4 meV more in the first or 8 meV in the second, and that gain is counted. One that runs out of steps may have up to 50 meV left. The size correction (after Kumagai and Oba) uses a static permittivity of 12.1 to 14.1 by axis.", "The remaining notes are on the crystal's structure and ground state.", "The gap in r²SCAN is typically 20 to 30% too narrow, by our tests."], "caution": "Some of these results are doubtful; see the notes after them.", "structure": {"cell": {"a": 5.102, "c": 22.035}, "sites": [["Ba", "3a", 0, 0, 0], ["Sb", "6c", 0, 0, 0.209], ["B", "6c", 0, 0, 0.4337], ["O", "3b", 0, 0, 0.5], ["O", "18f", 0.0282, 0.5672, 0.0749]], "relaxed_in": "r²SCAN", "starting_structure": "a calculated one, made by putting other elements into a structure from the Materials Project or the Crystallography Open Database and relaxing it with the learned potential PET-OMat"}, "values": {"host_band_gap_eV": 3.59, "stable_charges": [0, -1], "further_charges_may_be_stable": true, "transition_levels": [{"charges": "0/-1", "above_valence_band_eV": 0.78, "below_conduction_band_eV": 2.81, "kind": "hole localised at the defect"}], "formation_energy_with_fermi_level_at_valence_band_top_eV": {"0": 2.03, "-1": 2.81}, "formation_energy_with_fermi_level_in_mid_gap_eV": 1.01, "growth_for_these_energies": {"favours_the_defect": "most", "chemical_potentials_from_elements_at_0_K_eV": {"Be": -3.74, "B": -3.19}, "in_equilibrium_with": ["the phases into which the crystal would decompose, in its place", "solid Sb₂O₃ from the Materials Project", "solid BaB₄O₇ from the Materials Project", "solid BaSbO(BO₃) (structure by analogy)", "solid BaSb₂O₆ from the Materials Project", "solid BaBe₂(BO₃)₂ from the Materials Project"]}, "unpaired_electrons": {"0": 1, "-1": 0}, "capture_of_a_carrier": {"charge_before": 0, "captures": "electron", "zero_phonon_line_eV": 2.81, "relaxation_energy_eV": 1.0, "mean_phonon_energy_meV": 81, "huang_rhys_factor": 12.3, "classical_barrier_to_nonradiative_capture_eV": 0.82, "emission_peak_if_radiative_eV": 1.81, "emission_width_at_300_K_eV": 0.7}}, "ground_state": {"method": "r²SCAN", "program": "our DFT code", "energy_above_hull_meV_per_atom": 8, "magnetic_order": "none"}, "notes_on_the_results": {"notes": ["Aligned by the mean electrostatic potential, HSE06's valence-band top lies 0.48 eV below r²SCAN's, and its conduction-band bottom 0.18 eV above r²SCAN's, whose gap is 2.93 eV with the supercell's settings. These values leave out spin–orbit coupling, which hardly changes the ground state's gap. Unless it is said below, a deep level stays put while those edges move, so its depth changes by that edge's shift.", "At the level (0/−1) the hole is localised on a single O (one with 1 B and 1 Be neighbours). Its energy is taken from the orbital that it empties, in the distorted cell with that orbital filled, since r²SCAN would spread it out, and moves with the valence-band top from r²SCAN to HSE06. It isn't known whether the defect can turn positive, since no starting structure put a second hole into the first one's distortion.", "At a charge of −1, it has 4 O at 1.62 Å, where B had 4 O at 1.48 Å. At a charge of 0 the defect has the localised hole. 66% of its orbital is on one O, with 25% in all on two more O nearby. The first O's bond to B, of 1.41 Å, lengthens by 0.05 Å, and its bond to Be, of 1.62 Å, lengthens by 0.09 Å. Farther out, one O at 2.44 Å moves most, by 0.22 Å.", "These energies put the crystal 8 meV per atom above its competing phases of other formulas, which is within the functional's error, so it is taken as level with them, which narrows the chemical potentials' range or fixes them.", "At a charge of 0 the defect can capture an electron from the conduction-band bottom, which frees 2.81 eV. The atoms then move, by 3.3 amu^½ Å in mass-weighted distance, and give 1.00 eV to phonons, so the emission peaks at 1.81 eV. Of that relaxation, 0.32 eV is the correction for the cell's size, mostly for the ions' polarisation beyond it. The motion and its forces are only those within the cell. By the forces that set off that motion, the phonons' mean energy is 81 meV, and so the Huang–Rhys factor is 12. That makes the band 0.67 eV wide at half its height in the cold, and 0.70 eV at 300 K. The two states' parabolas cross 0.82 eV up, which is the classical barrier to capture without light. Any error in HSE06's gap passes into these energies. Stiff modes rule the phonons' mean energy, so the Huang–Rhys factor is a lower bound. In our tests in GaN, this method's emission peaks were 0.15 to 0.9 eV too low.", "At a charge of +2, r²SCAN's own state would be stable. It is left out, since this method can't put a further hole's energy on the same footing as the trapped first one's, so the defect may well turn positive.", "These further numbers aren't settled. States at a charge of +3, +2 and +1 aren't counted, since this method can't put a further, loosely held hole on the same footing as the trapped first one. If they are counted, then by r²SCAN's own states, at +3, +2, +1 and −1, without the trapped one, (+3/+2) lies 0.02 eV above the valence-band top, (+2/+1) lies 0.41 eV above the valence-band top and (+1/−1) lies 0.42 eV above the valence-band top.", "By this method a hole also traps itself in the perfect crystal, by 0.18 eV, so no more than the rest of its depth binds it to the defect.", "O₂ is taken as no richer than at 1000 K and 1 bar, and all else is at 0 K. With the Fermi level less than 0.78 eV below the conduction-band bottom its energy is below zero, so it would form until it had pushed the Fermi level back.", "Only the nearest neighbours are listed, so longer bonds may be left out. HSE06 often makes so wide a gap too narrow, by a few tenths of an eV or, in the widest, by over 2 eV, so levels may lie further from one edge or both than is given, and one just inside the true gap may be missed. The edges' error also passes into the formation energies of charged states, and of those with a shallow or localised carrier."]}, "run_times": {"this_property": ["Our DFT code, r²SCAN single point (12 atoms, 64 k-points): 6 s on 4 vCPUs (AMD EPYC).", "Our DFT code, HSE06 single point with band energies (12 atoms, 64 k-points, bands at 4 k-points): 79 s on 16 vCPUs (Intel Xeon).", "Our DFT code, r²SCAN single point with band energies (12 atoms, 108 k-points, bands at 4 k-points): 10 s on 4 vCPUs (Intel Xeon).", "Our DFT code, r²SCAN DFPT Γ-point phonons, permittivity and Born charges with their ground state (12 atoms, 64 k-points, further k-points of its own for the field's response): 96 s on 4 vCPUs (Intel Xeon Platinum 8175M).", "Our DFT code, r²SCAN DFPT Γ-point phonons with their ground state (12 atoms, 196 k-points): 26 s on 16 vCPUs (Intel Xeon).", "pydefect, finite-size charge corrections, 25 runs: 2 to 5 s each on 4 vCPUs, summing to 64 s.", "Its runs, timed or not, include those on the perfect crystal, and any on an element, but not those behind its hull of competing phases."]}}